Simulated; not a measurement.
{"formula": "Cr2SbTe6", "space_group": "P-31m", "property": "magnetic moments under pressure", "method": {"name": "r²SCAN+rVV10, from cells of slightly less and more volume with the shape and atoms relaxed, at 0 K", "program": "dft", "known_error": "In our tests of r²SCAN on three strongly magnetic metals, the net moment's fall with pressure was within 12% of the measured one in two of them, but three times too small in YFe₂, and in 29 crystals whose d ln m/d ln V was 1 or more, another meta-GGA found no magnetic order in half, and typically differed by a factor of two in the rest."}, "notes": ["Its molecules, chains or layers are only weakly bound to one another, so the modulus, and any slope per GPa, is rough.", "The values leave out spin–orbit coupling.", "The remaining notes are on the crystal's structure and ground state.", "r²SCAN+rVV10 can give a metal moments that are too large, or that the real one lacks, and can choose the wrong order."], "values": {"log_moment_slope_with_log_volume": 0.71, "hydrostatic_bulk_modulus_GPa": 47.5}, "structure": {"cell": {"a": 7.146, "c": 5.635}, "sites": [["Cr", "2c", "1/3", "2/3", 0], ["Sb", "1a", 0, 0, 0], ["Te", "6k", 0.3631, 0, 0.2681]], "relaxed_in": "r²SCAN+rVV10", "starting_structure": "a calculated one from the Alexandria database"}, "ground_state": {"method": "r²SCAN+rVV10", "program": "dft", "energy_above_hull_meV_per_atom": 23, "magnetic_order": "antiferromagnetic"}, "notes_on_the_results": {"notes": ["With 2% less and more volume (steps of 0.02 in ln V), and the shape and atoms relaxed, in the same magnetic order, the pressure changes by +1.02 and −0.88 GPa, which is a bulk modulus of 47.5 GPa. Each 1% of volume changes a by 0.27% and c by 0.46%.", "The integral of the spin density's size, which is 0.96 μB per atom, changes by −1.43% when squeezed and by +1.41% when stretched, so d ln m/d ln V is 0.71."]}, "run_times": {"this_property": ["r²SCAN+rVV10 relaxation in a fixed cell, 7 runs (18 atoms, 245 k-points, spin-polarised): from 29 s to 61 s (both of those: 2 steps) on 16 vCPUs, summing to 4.7 min."]}}